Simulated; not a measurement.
{"property": "core-level binding energies and their shifts (XPS)", "surface": "bare GaAs(110)", "species": "O (oxygen atom), adsorbed whole. It is bonded to 1 As and 1 Ga of the surface. Within the slab 1 As–Ga bond opened.", "structure_from": "r²SCAN+rVV10 in our DFT code relaxed it, after a search with a learned potential. It's the lowest structure found in which the adsorbate stays whole, and its reactions, which may lead lower, weren't searched for. In that functional it lies at -4.38 eV from the clean slab and the free adsorbate.", "series": ["Core levels after adsorption of single atoms on bare GaAs(110), changing the element", "Core levels after adsorption of OHx on bare GaAs(110), changing the number of H", "Core levels after adsorption of O on the bare (110) faces of zinc-blende semiconductors, changing the compound"], "slab": "The slab was cut from the bulk crystal, with 5 atomic layers and a bare, relaxed back. The lowest 2 are held. Here its cell has 30 Ga, 30 As and O in all, on 1.35 nm², which makes 0.74 of the added species per nm².", "definition": "A binding energy is the energy that takes one electron out of that atom's core shell, with the other electrons relaxed and the nuclei held, as in the main line of an X-ray photoelectron spectrum (XPS). It counts from the clean face's vacuum level, with the substrate's own lines held where they are on the clean face, as spectra are aligned in practice. A measured spectrum counts from the sample's Fermi level, and so lies several eV lower, so it's the distances between the lines here, the substrate's included, that compare with one. A shift is this line less the other, so that a positive one is a higher binding energy. Its initial-state part is the change in the depth of the shell's Kohn–Sham level without a hole, and its final-state part is the rest, which is negative where the hole is better screened. Satellites, multiplets and vibrations are left out.", "method": "Plane-wave PAW DFT in VASP 6.6.1, in r²SCAN, HSE06 and PBEsol, all on that one structure, with a cutoff of 450 eV, real-space projectors, Gaussian smearing of 0.05 eV, a shifted 2×2 mesh, and the Coulomb kernel cut off across the vacuum. The PAW files are Ga_d, As_GW and O. Each energy is the difference of two self-consistent total energies, with and without the hole (ΔSCF). The hole is spherical and has no spin, and the rest of the core is frozen. The runs have no spin. The electron leaves the slab. Our own classical correction turns the thin slab, with a hole in every cell, into a thick solid with one hole. It treats the hole as a charge in a layered dielectric (after Komsa and Pasquarello, Phys. Rev. Lett. 110, 095505, 2013), whose permittivity is the slab's own answer to a field in r²SCAN. With a hole the bands' fillings are held, with few or no empty bands, so VASP's warnings of too few bands and of their order are expected. The energy is minimised until a step gains under 3 meV, or for at most 16 steps (twice, if those still gain over 30), in PBEsol from the ground state's orbitals, and then in each other functional from the last one's. That aims at the state which grows out of the ground state, though where the hole pulls an empty level down, electrons can drift into it. HSE06 took one point of that mesh, plus r²SCAN's change from there to the whole mesh. Charges are Bader's, from critic2, and count the hole's own. They're only a rough guide to a shift, since a hole makes its atom's basin swell, and the border between two atoms of one element moves easily. So a species' gain of Bader electrons overstates what the hole draws from the slab, most of all where its atom is bonded to the surface. A bond here is a distance within about 0.4 Å of the sum of two covalent radii.", "scale": "The calculation gives only differences, so each functional is made to match one measured line of each element, which no shift depends on: O 1s at 539.9 eV in H2O gas (as given by Ozaki et al., 2016); Ga 2p3/2 at 1116.4 eV from the Fermi level in gallium (as given by the X-Ray Data Booklet), with HSE06 made to match r²SCAN on GaMe3 gas instead; As 3d5/2 at 41.7 eV from the Fermi level in arsenic (as given by the X-Ray Data Booklet), with HSE06 made to match r²SCAN on AsH3 gas instead. ", "known_errors": "Our lab check was on bare and ended faces of Si, Ge, diamond and SiC, small organic molecules on Si and Ge, and bare III–V faces. r²SCAN missed 31 measured shifts between two lines of one element in one sample by 0.12 eV on average, or 25% of their mean size (HSE06 by 0.12 eV and PBEsol by 0.14 eV), and by 0.6 at most, and had the right sign in 24 of the 25 of 0.2 eV or more. It missed 6 distances between lines of unlike elements by 0.17 eV on average, or 0.06% (HSE06 by 0.16 eV and PBEsol by 0.24 eV), and by 0.3 at most. In a change of those from one species or surface to another it missed by 0.23 eV, or 25% of the changes' mean size. That met our own marks. It had no case like this one, with such a species on this sort of substrate, so these values' errors may be larger. The scale of Ga and As is set in a metallic crystal, and carries over to other materials less well. On such scales r²SCAN's binding energies of gases were off from measurements by -0.1 to +0.1 eV for Sn, -1.2 to -0.3 eV for Ti, -1.1 to -0.3 eV for Cr, +0.3 to +0.4 eV for Fe and +0.2 to +0.9 eV for Co (at most 0.3%), and no other element was tested. A distance between such a line and another element's has that error too, and shifts between like compounds should be surer. On the molecules by which we chose the PAW files, r²SCAN's shifts differed on average from those of all-electron PySCF, whose whole core relaxes, by 0.03 eV for O (2%; 8 molecules; 0.05 eV in the final-state part alone), 0.04 eV for Ga (2%; 4 molecules; 0.29 eV in the final-state part alone) and 0.07 eV for As (3%; 3 molecules; 0.03 eV in the final-state part alone). In tests on a few insulators and semiconductors, a line moved by 0.03 eV on average and 0.16 at most with the holes twice as far apart, at the same coverage (21 holes, in PBEsol); by 0.03 eV on average and 0.10 at most with a thicker slab (9 holes, in PBEsol); by 0.01 eV on average and 0.08 at most with a finer k-mesh (15 holes, in PBEsol); by 0.03 eV on average and 0.13 at most with a cutoff of 600 eV and exact projectors (9 holes, in r²SCAN). Between our thin slabs of one compound, the distance of the substrate's own lines from each other varies by up to about 0.4 eV (0.7 in SrTiO₃). No shift of a surface species from a free molecule was checked against measurements, and such a one also has the error of the face's vacuum level. The lines are for this coverage, and include the field of the species in the other cells. In three PBEsol tests outside metals, a quarter of the coverage moved a line by 0.14 to 0.37 eV, or 14 to 27% of the species' change to the vacuum level. A line also depends on its structure: bonds 0.02 Å shorter moved one molecule's Hf 4f by 0.22 eV.", "substrate": {"about": "Its own lines are of a hole on one atom near the clean slab's middle, which is only 4 Å under its outermost atoms, moved by their initial-state shifts to the mean of that element's atoms there.", "binding_energy_eV": {"Ga 2p3/2": {"r²SCAN": 1121.82, "HSE06": 1121.84, "PBEsol": 1121.66}, "As 3d5/2": {"r²SCAN": 45.7, "HSE06": 45.74, "PBEsol": 45.76}}, "electronic_permittivity_in_the_slab's_middle_in_r²SCAN": 12.3, "change_of_the_vacuum_level_from_the_clean_face's_in_r²SCAN_eV": 0.1}, "lines": [{"line": "O 1s", "atom": "O1", "which_is": "O, bonded to Ga and As of the surface", "atoms_like_it_with_itself": 1, "bond_lengths_ang": {"surface Ga": [1.8], "surface As": [1.8]}, "height_over_the_clean_face's_outermost_heavy_atom_ang": 0.4, "binding_energy_eV": {"r²SCAN": 534.79, "HSE06": 534.68, "PBEsol": 534.92}, "shifts": [{"from": "free H2O's O bonded to 2 H", "eV": {"r²SCAN": -5.11, "HSE06": -5.22, "PBEsol": -4.98}, "initial-state_part_in_r²SCAN_eV": -0.09, "final-state_part_in_r²SCAN_eV": -5.02}], "in_r²SCAN": {"bader_charge_without_and_with_the_hole_e": [-1.17, -0.73], "species'_gain_of_bader_electrons_with_the_hole": 0.57, "correction_for_the_hole's_images_already_included_eV": 2.05}}, {"line": "Ga 2p3/2", "atom": "Ga2", "which_is": "surface Ga bonded to 2 As, and to O of the species", "atoms_like_it_with_itself": 1, "bond_lengths_ang": {"As": [2.36, 2.38], "species O": [1.8]}, "height_over_the_clean_face's_outermost_heavy_atom_ang": -0.6, "binding_energy_eV": {"r²SCAN": 1122.13, "HSE06": 1122.16, "PBEsol": 1121.94}, "shifts": [{"from": "the substrate's own line", "eV": {"r²SCAN": 0.31, "HSE06": 0.33, "PBEsol": 0.28}, "initial-state_part_in_r²SCAN_eV": -0.12, "final-state_part_in_r²SCAN_eV": 0.43}], "in_r²SCAN": {"bader_charge_without_and_with_the_hole_e": [1.0, 1.03], "correction_for_the_hole's_images_already_included_eV": 1.97}}, {"line": "As 3d5/2", "atom": "As3", "which_is": "surface As bonded to 2 Ga, and to O of the species", "atoms_like_it_with_itself": 1, "bond_lengths_ang": {"Ga": [2.41, 2.51], "species O": [1.8]}, "height_over_the_clean_face's_outermost_heavy_atom_ang": 0.2, "binding_energy_eV": {"r²SCAN": 46.25, "HSE06": 46.26, "PBEsol": 46.27}, "shifts": [{"from": "the substrate's own line", "eV": {"r²SCAN": 0.55, "HSE06": 0.52, "PBEsol": 0.51}, "initial-state_part_in_r²SCAN_eV": 0.27, "final-state_part_in_r²SCAN_eV": 0.28}], "in_r²SCAN": {"bader_charge_without_and_with_the_hole_e": [0.25, 0.17], "correction_for_the_hole's_images_already_included_eV": 2.01}}], "agreement_of_the_functionals": {"shifts_whose_sign_they_agree_on": 3, "shifts_whose_sign_they_disagree_on": 0, "their_mean_span": "0.11 eV, or 5% of the shifts' mean size"}, "clean_face's_top_atoms'_binding_energies_in_r²SCAN_eV": ["As bonded to 3 Ga, 0.0 Å deep: 45.49", "Ga bonded to 3 As, 0.7 Å deep: 1122.11"], "structure": {"about": "In Å, with z along the outward normal. The atoms with lines are numbered, and the rest of the species and the slab's nearest atoms follow.", "cell_ang": [[11.98, 0.0, 0.0], [0.0, 11.295, 0.0], [0.0, 0.0, 19.0]], "atoms": ["O1 0.00 0.00 0.00", "Ga2 -1.53 -0.11 -0.94", "As3 1.04 1.46 -0.19", "As -3.23 1.42 -0.36", "As -1.26 -1.71 -2.68", "Ga 2.96 0.28 -1.04", "Ga 0.79 2.48 -2.47", "Ga -3.21 2.57 -2.56"]}, "run_times": ["the ground state of a slab in VASP, in PBEsol and then r²SCAN, with its answer to a field (61 atoms): 572 s on 16 vCPUs (Intel Xeon).", "the ground state of a slab in VASP, in PBEsol and then r²SCAN and then HSE06 (61 atoms): 1,198 s on 16 vCPUs (AMD EPYC).", "a core hole of a slab in VASP, in PBEsol and then r²SCAN, 3 runs (61 atoms): 414 to 523 s each on 16 vCPUs (AMD EPYC, Intel Xeon).", "a core hole of a slab in VASP, in PBEsol and then r²SCAN and then HSE06, 3 runs (61 atoms): 741 to 1,265 s each on 16 vCPUs (AMD EPYC, Intel Xeon)."]}